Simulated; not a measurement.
{"formula": "C14H9MnO7", "space_group": "P-1", "property": "spin–orbit splittings at the band edges", "method": {"name": "r²SCAN with spin–orbit coupling", "program": "dft", "known_error": "In our tests on 11 semiconductors with no atom heavier than tellurium, r²SCAN's split-off energies were typically 5% under the measured ones (in Carrier and Wei, arXiv:cond-mat/0403409), while its gaps are usually too narrow, and its spin splittings have had only one test against measurement (Sakano et al., arXiv:1205.3005)."}, "notes": ["The bands, and so the gap, were made self-consistent with spin–orbit coupling, with no atom moved.", "The crystal has an inversion, which with time reversal keeps every level twofold, so no band's spins are split.", "Coordinates of k are in the reciprocal axes of the conventional cell.", "The remaining notes are on the crystal's structure and ground state.", "In a crystal of molecules, the gap in r²SCAN+rVV10 was typically 35 to 45% narrower than by G₀W₀ in our tests."], "values": {"r²SCAN_gap_without_the_coupling_eV": 2.84, "r²SCAN_gap_with_the_coupling_eV": 2.84, "valence_top_at": "zone-boundary point k = (0.5, 0, 0)", "conduction_bottom_at": "Γ", "valence_spin_splitting_meV": 0, "valence_spin_splitting_coefficient_α_eV_Å": 0, "conduction_spin_splitting_meV": 0, "conduction_spin_splitting_coefficient_α_eV_Å": 0}, "structure": {"cell": {"a": 8.983, "b": 9.538, "c": 9.725, "alpha": 68.73, "beta": 65.16, "gamma": 69.6}, "sites": [["Mn", "2i", 0.1546, 0.3089, 0.2476], ["H", "2i", 0.1216, 0.8921, 0.107], ["H", "2i", 0.1684, 0.692, 0.2099], ["H", "2i", 0.1875, 0.1217, 0.7284], ["H", "2i", 0.3155, 0.771, 0.0288], ["H", "2i", 0.2984, 0.878, 0.6414], ["H", "2i", 0.3572, 0.1932, 0.8263], ["H", "2i", 0.4109, 0.5038, 0.4248], ["H", "2i", 0.389, 0.6189, 0.6518], ["H", "2i", 0.4753, 0.3119, 0.5345], ["C", "2i", 0.0292, 0.5304, 0.7334], ["C", "2i", 0.0708, 0.2292, 0.1634], ["C", "2i", 0.0817, 0.1778, 0.4414], ["C", "2i", 0.2192, 0.7934, 0.1385], ["C", "2i", 0.2829, 0.3973, 0.052], ["C", "2i", 0.2956, 0.8317, 0.2264], ["C", "2i", 0.3084, 0.0468, 0.7336], ["C", "2i", 0.3749, 0.1458, 0.2469], ["C", "2i", 0.3696, 0.9106, 0.6866], ["C", "2i", 0.3987, 0.3265, 0.3516], ["C", "2i", 0.4037, 0.0876, 0.7882], ["C", "2i", 0.4405, 0.0071, 0.2047], ["C", "2i", 0.4746, 0.1839, 0.3026], ["C", "2i", 0.4782, 0.3861, 0.4179], ["O", "2i", 0.0125, 0.1847, 0.1065], ["O", "2i", 0.0527, 0.0877, 0.5589], ["O", "2i", 0.1452, 0.4282, 0.7249], ["O", "2i", 0.2568, 0.4, 0.3397], ["O", "2i", 0.3075, 0.7598, 0.3534], ["O", "2i", 0.3727, 0.4431, 0.9301], ["O", "2i", 0.3522, 0.9637, 0.1438]], "relaxed_in": "r²SCAN+rVV10", "starting_structure": "a measured one from the Crystallography Open Database"}, "ground_state": {"method": "r²SCAN+rVV10", "program": "dft", "energy_above_hull_meV_per_atom": 307, "magnetic_order": "none"}, "notes_on_the_results": {"notes": ["Without the coupling, neither edge is a threefold level that lies clear of the other bands, so no split-off energy is given.", "The remaining notes are on the crystal's structure and ground state.", "Its volume ends 7% smaller than in the measured structure from which it began. The calculation leaves out thermal and zero-point expansion."]}, "run_times": {"this_property": ["r²SCAN single point, 2 runs (62 atoms): 25 s (3×3×3 k-mesh) and 44 s (72 k-points) on 16 vCPUs (Intel Xeon).", "r²SCAN single point with band energies, 2 runs (62 atoms, 3×3×3 k-mesh): 32 s (bands at 30 k-points) and 55 s (bands at 69 k-points) on 16 vCPUs (Intel Xeon).", "r²SCAN+SOC single point with band energies (62 atoms, 3×3×3 k-mesh, with a search for the band edges over many further k-points): 76 s on 16 vCPUs (Intel Xeon).", "Together these used 62 vCPU-minutes."]}}